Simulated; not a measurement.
{"formula": "C22H16AgN2O8S8", "space_group": "P-1", "property": "Bader charges", "method": {"name": "r²SCAN+rVV10, with Bader's analysis of the density", "program": "our DFT code", "known_error": "In our tests on over 100 crystals, our DFT code's and VASP's mean charges of an element differed by 0.01 e in the median, and by about 0.3 e at most, in perchlorates, where our DFT code's match a calculation with all the electrons."}, "notes": ["Sites are numbered by element in the order of the structure's list, and are given only where an element's atoms differ by 0.05 e or more.", "A Bader charge is not an oxidation state: in a salt it's usually smaller, and in an alloy it also counts how the atoms share the space.", "Our own script averages the atoms' charges, and gives any maximum of the density on a bond between two like atoms of a non-metal or metalloid to those atoms.", "Electrons between the atoms, as in an electride, count as an atom's unless the density has a maximum there."], "values": {"mean_charges_e": {"Ag": 0.42, "C": 0.34, "O": -1.12, "N": -1.39, "H": 0.09, "S": 0.31}, "charges_of_unlike_sites_e": {"C1": 0.76, "C2": 0.49, "C3": 0.46, "C4": 0.42, "C5": 0.41, "C6": 0.47, "C7": 0.47, "C8": 0.4, "C9": 0.41, "C10": -0.3, "C11": -0.3, "H1": 0.09, "H2": 0.07, "H3": 0.07, "H4": 0.12, "H5": 0.09, "H6": 0.07, "H7": 0.09, "H8": 0.13}, "mean_basin_volumes_Å3": {"Ag": 29.6, "C": 8.8, "O": 13.8, "N": 22.6, "H": 6.0, "S": 21.4}}, "structure": {"cell": {"a": 3.944, "b": 10.092, "c": 16.586, "alpha": 96.95, "beta": 91.42, "gamma": 98.38}, "sites": [["Ag", "1a", 0, 0, 0], ["C", "2i", 0.053, 0.8052, 0.9631], ["C", "2i", 0.3646, 0.64, 0.2623], ["C", "2i", 0.3589, 0.1615, 0.3554], ["C", "2i", 0.4047, 0.1191, 0.2169], ["C", "2i", 0.4185, 0.593, 0.124], ["C", "2i", 0.4181, 0.243, 0.7374], ["C", "2i", 0.4297, 0.7204, 0.6446], ["C", "2i", 0.4502, 0.2703, 0.218], ["C", "2i", 0.4792, 0.7441, 0.1248], ["C", "2i", 0.4857, 0.7328, 0.412], ["C", "2i", 0.5001, 0.75, 0.4952], ["O", "2i", 0.2269, 0.0799, 0.2879], ["O", "2i", 0.2358, 0.5577, 0.1953], ["O", "2i", 0.3056, 0.1911, 0.8049], ["O", "2i", 0.3322, 0.665, 0.7119], ["N", "2i", 0.0772, 0.692, 0.9458], ["H", "2i", 0.2045, 0.3077, 0.2222], ["H", "2i", 0.244, 0.0688, 0.1644], ["H", "2i", 0.2375, 0.7849, 0.1275], ["H", "2i", 0.2554, 0.5438, 0.0719], ["H", "2i", 0.3404, 0.4485, 0.8755], ["H", "2i", 0.3488, 0.9183, 0.783], ["H", "2i", 0.385, 0.2288, 0.9285], ["H", "2i", 0.4201, 0.6988, 0.8353], ["S", "2i", 0.2401, 0.5929, 0.356], ["S", "2i", 0.2595, 0.1086, 0.4492], ["S", "2i", 0.2786, 0.6323, 0.5509], ["S", "2i", 0.289, 0.1501, 0.6436]], "relaxed_in": "r²SCAN+rVV10", "starting_structure": "a measured one from the Crystallography Open Database"}, "ground_state": {"method": "r²SCAN+rVV10", "program": "our DFT code", "energy_above_hull_meV_per_atom": 417, "magnetic_order": "none"}, "notes_on_the_results": {"notes": ["The remaining notes are on the crystal's structure and ground state.", "The ground state's Fermi level lies about 0.6 eV above a gap of about 0.6 eV, with 3 electrons between them for every 57 atoms, and about 0.4 eV below a gap of about 1.0 eV, with 1 hole between them for every 57 atoms."]}, "run_times": {"this_property": ["Our DFT code, r²SCAN+rVV10 single point with Bader charges (57 atoms, 160 k-points): 67 s on 16 vCPUs (Intel Xeon)."]}}